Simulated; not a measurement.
{"material": "amorphous Fe₆₃B₁₄Co₁₃Hf₁₀", "nominal_atomic_percent": {"B": 14.0, "Co": 13.0, "Fe": 63.0, "Hf": 10.0}, "how_its_cells_were_made": "The learned potential PET-OMat-S 1.0 cooled 4 melts of about 100 atoms (starting temperature 3900 to 4300 K) at 110 to 120 K/ps, with its pressure corrected to DFT's, to 45% of their starting temperature, and then to 300 K in a few ps. VASP, in r²SCAN at one k-point, with collinear spin from a ferromagnetic start, then relaxed each glass's atoms and volume at 0 K. So fast a quench leaves more disorder than a real glass has, and the composition may really crystallise or unmix.", "cell": "Number 3 of 4. One cell's values scatter about the glass's.", "atoms_in_the_cell": {"B": 13, "Co": 13, "Fe": 62, "Hf": 10}, "structure": {"method": "A learned potential's quench, relaxed in r²SCAN by VASP.", "cubic_cell_side_angstrom": 10.525, "positions_angstrom": {"B": [[0.01, 3.74, 7.5], [1.57, 7.13, 7.09], [6.33, 6.44, 1.3], [2.83, 9.7, 3.8], [2.79, 7.78, 8.26], [4.18, 4.77, 7.08], [5.9, 9.96, 7.63], [6.95, 8.0, 0.36], [4.51, 7.6, 8.41], [3.82, 2.1, 4.18], [9.2, 5.55, 0.41], [5.71, 9.26, 0.4], [0.31, 1.67, 1.72]], "Co": [[5.78, 3.54, 6.82], [0.81, 0.09, 6.61], [6.1, 10.18, 5.61], [1.77, 2.26, 0.43], [5.78, 7.98, 6.77], [9.8, 7.0, 9.71], [3.73, 1.07, 0.43], [5.23, 4.64, 2.22], [1.18, 4.04, 9.17], [7.39, 4.18, 4.23], [0.6, 1.67, 8.89], [8.87, 6.15, 5.2], [4.61, 0.32, 3.54]], "Fe": [[7.98, 1.56, 1.28], [8.4, 7.05, 1.38], [8.89, 2.42, 9.12], [3.64, 2.74, 6.31], [2.15, 8.66, 5.76], [0.34, 1.58, 4.59], [9.39, 0.11, 8.09], [6.22, 8.45, 2.36], [1.02, 3.54, 2.57], [2.18, 1.0, 2.89], [7.23, 10.5, 3.55], [3.82, 9.31, 1.76], [9.84, 0.51, 0.07], [2.07, 4.75, 6.89], [3.61, 2.89, 2.28], [9.39, 5.23, 3.08], [9.42, 4.74, 9.16], [7.4, 6.2, 9.85], [4.26, 6.77, 2.1], [7.42, 8.17, 5.1], [8.13, 1.97, 4.84], [8.08, 9.64, 1.32], [1.45, 2.38, 6.81], [0.81, 9.74, 4.22], [6.28, 2.42, 2.96], [10.13, 3.41, 0.62], [9.67, 1.97, 6.71], [2.91, 4.58, 0.53], [3.9, 9.41, 7.23], [6.67, 3.34, 9.08], [5.62, 1.88, 5.16], [2.99, 0.53, 5.47], [2.14, 3.25, 4.55], [5.47, 2.64, 0.57], [4.94, 7.37, 10.5], [5.3, 5.0, 10.48], [1.29, 6.39, 9.05], [9.72, 0.28, 2.78], [1.89, 8.2, 2.68], [3.49, 5.8, 8.93], [3.9, 9.52, 9.65], [10.27, 3.92, 5.19], [4.95, 1.18, 7.53], [10.4, 5.84, 7.16], [10.06, 8.23, 6.39], [8.14, 6.92, 7.55], [5.76, 0.4, 1.55], [6.38, 5.99, 5.8], [7.78, 9.3, 7.27], [1.68, 10.33, 0.72], [2.49, 7.79, 0.19], [9.05, 10.29, 5.38], [9.23, 2.75, 2.92], [2.7, 0.74, 8.34], [10.45, 8.71, 0.98], [6.34, 8.4, 8.94], [3.67, 6.71, 6.63], [5.77, 5.75, 8.14], [8.61, 8.86, 9.63], [2.69, 5.23, 2.81], [6.87, 6.32, 3.39], [7.34, 1.38, 7.11]], "Hf": [[7.56, 4.22, 1.28], [6.84, 0.51, 9.6], [3.77, 3.16, 8.96], [4.47, 4.64, 4.63], [0.93, 9.18, 8.83], [9.39, 8.09, 3.45], [4.5, 8.1, 4.45], [0.75, 6.09, 1.33], [1.28, 6.26, 4.75], [8.15, 4.18, 6.9]]}}, "density": {"method": "The volume that VASP's r²SCAN gave after the learned potential's quench.", "known_error": "Against 31 measured amorphous metals it was 3% high on average, and its root-mean-square error in a change was 9%.", "g_per_cm3": 8.76}}